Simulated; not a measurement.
{"formula": "InAsSe3", "space_group": "C2/m", "property": "effective masses", "method": {"name": "r²SCAN+rVV10 without spin–orbit coupling or phonons, as the bare bands' conductivity masses, averaged over each edge's carriers at 300 K", "program": "The DFT code and BoltzTraP2 26.3.1"}, "notes": ["A carrier's mass is the harmonic mean over directions.", "The distance to the next band is the least at one k-point, among the states within 0.1 eV of the edge.", "Values are capped at 50 mₑ. A heavier mass is only rough, and the interpolation's noise can make it far too light.", "Coordinates of k are in the reciprocal axes of the conventional cell."], "caution": "Some of these results are doubtful; see the notes after them.", "values": {"electron_mass_mₑ": 0.28, "electron_masses_by_direction_mₑ": {"along b": 0.13, "at 9° from the normal to the bc plane": 0.37, "at 9° from c": 4.7}, "electron_density_of_states_mass_mₑ": 0.64, "effective_density_of_conduction_states_at_300_K_per_cm3": 1.3e+19, "conduction_bottom_at": "zone-boundary point k = (1, 0, −0.5)", "distance_to_the_next_conduction_band_eV": 0.46, "hole_mass_mₑ": 0.68, "hole_masses_by_direction_mₑ": {"along b": 0.23, "at 11° from a": 45, "at 11° from the normal to the ab plane": "over 50"}, "hole_density_of_states_mass_mₑ": 3.6, "effective_density_of_valence_states_at_300_K_per_cm3": 1.7e+20, "valence_top_at": "zone-boundary point k = (1, 0, 0)", "distance_to_the_next_valence_band_eV": 0.11}, "structure": {"cell": {"a": 16.908, "b": 3.679, "c": 10.614, "beta": 117.26}, "sites": [["In", "4i", 0.1568, 0, 0.3894], ["As", "4i", 0.441, 0, 0.2337], ["Se", "4i", 0.1451, 0, 0.9233], ["Se", "4i", 0.3182, 0, 0.4097], ["Se", "4i", 0.4313, 0, 0.8148]], "relaxed_in": "r²SCAN+rVV10", "starting_structure": "a calculated one from the Alexandria database"}, "ground_state": {"method": "r²SCAN+rVV10", "program": "dft", "energy_above_hull_meV_per_atom": 102, "magnetic_order": "none"}, "notes_on_the_results": {"notes": ["The valence band comes within 0.02 eV of its top at the zone-boundary point k = (1, 0, −0.5) too.", "Holes, whose edge lies at the zone-boundary point k = (1, 0, 0): 0.23 mₑ along b, 44.6 at 11° from a and 120 at 11° from the normal to the ab plane, with a harmonic mean of 0.68. Their band comes within 0.02 eV of that edge at the zone-boundary point k = (1, 0, −0.5), where the gap counts as direct. Their density-of-states mass, with all bands and valleys, is 3.62 mₑ. At the edge's own wavevector, the next band lies 0.24 eV lower. Among the states within 0.1 eV of the edge, that vertical distance falls to about 0.11 eV.", "The gap of these bands, 0.41 eV, is well under HSE06's with spin–orbit coupling, 0.87, so a light band's mass is probably too light.", "The remaining notes are on the crystal's structure and ground state.", "In r²SCAN+rVV10, a gap as narrow as this crystal's is often half the real one, or less."], "on_the_method": {"known_error": "These bands' gap is far from HSE06's, which our tests don't cover, and a light band's mass can then be off by a factor of two or more."}}, "run_times": {"this_property": ["r²SCAN+rVV10 single point with band energies, 6 runs (10 atoms, 81 k-points): from 10 s (bands at 60 k-points) to 20 s (bands at 320 k-points) on 16 vCPUs (AMD EPYC), summing to 92 s.", "r²SCAN+rVV10 single point with band energies (10 atoms, 81 k-points, bands at 1 k-point): 13 s on 4 vCPUs (AMD EPYC).", "BoltzTraP2, band interpolation and Boltzmann transport (10 atoms, 5 bands, 607 irreducible k-points): 22 s on 4 vCPUs (Intel Xeon).", "Together these used 27 vCPU-minutes."]}}